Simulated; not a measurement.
{"formula": "KI", "space_group": "Fm-3m", "property": "the optical frequencies, with the atoms that move in each", "method": {"name": "lattice dynamics at Γ, starting from the crystal as relaxed in B3LYP", "program": "our DFT code", "run_in": "B3LYP", "as_run": ["Our DFT code calculated the vibrations at Γ by perturbation theory in B3LYP, for the relaxed crystal."], "in_general": "The harmonic frequencies at the zone centre of the primitive cell are calculated in the ground state's own method and magnetic order, for a metal or an insulator. They leave out the longitudinal shift, anharmonicity and the rest of the zone, so they can't show that a crystal is stable. Against 15 or more crystals' measurements, r²SCAN's and HSE06's highest frequency was typically 2 or 3% off, more if soft. Our DFT code gives the force constants, or VASP the forces on displaced atoms, from which our own scripts take them. The scripts impose the crystal's symmetry and the acoustic sum rule, and find the modes."}, "notes": ["Our DFT code calculated the vibrations at Γ by perturbation theory in B3LYP, for the relaxed crystal."], "values": {"lowest_optical_vibration_at_Γ_in_cm⁻¹": 83, "highest_vibration_at_Γ_without_the_longitudinal_shift_in_cm⁻¹": 83}, "structure": {"cell": {"a": 7.258}, "sites": [["K", "4a", 0, 0, 0], ["I", "4b", 0.5, 0.5, 0.5]], "relaxed_in": "B3LYP", "starting_structure": "a measured one from the Crystallography Open Database"}, "notes_on_the_results": {"notes": ["Optical vibrations at Γ in cm⁻¹: 83 (×3). Its kinetic energy is 76% K and 24% I. In a polar crystal these are the transverse frequencies.", "Each element's frequency in cm⁻¹, if one of its atoms moved in every primitive cell, all in step, with the other atoms held, as a root mean square over sites and directions: K 73 and I 40. The root mean square of all the frequencies at Γ, with the three acoustic ones as zero, is 59 cm⁻¹."]}, "run_times": {"this_calculation": ["Our DFT code, B3LYP DFPT Γ-point phonons with their ground state (2 atoms, 5×5×5 k-mesh): 24 s on 16 vCPUs (Intel Xeon)."]}}